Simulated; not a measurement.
{"material": "amorphous Hf₅₅Ba₃₉La₆ oxide", "nominal_atomic_percent": {"Ba": 15.12, "Hf": 21.32, "La": 2.33, "O": 61.24}, "how_its_cells_were_made": "The learned potential PET-MAD-S 1.6 cooled 6 melts of about 99 atoms (starting temperature 4400 to 4500 K) at 98 to 99 K/ps, with its pressure corrected to DFT's, to 45% of their starting temperature, and then to 300 K in a few ps. VASP, in r²SCAN+rVV10 without spin, then relaxed each glass's atoms and volume at 0 K. Springs kept the hot anions from pairing. So fast a quench leaves more disorder than a real glass has, and the composition may really crystallise or unmix.", "cell": "Number 5 of 6. One cell's values scatter about the glass's.", "atoms_in_the_cell": {"Ba": 15, "Hf": 21, "La": 4, "O": 63}, "structure": {"method": "A learned potential's quench, last relaxed in r²SCAN+rVV10 by our DFT code.", "cubic_cell_side_angstrom": 11.762, "positions_angstrom": {"Ba": [[4.31, 6.76, 10.18], [6.48, 7.54, 7.64], [1.61, 3.67, 3.64], [4.64, 5.0, 1.68], [10.58, 9.44, 1.07], [2.0, 9.18, 10.54], [3.34, 1.26, 0.47], [10.81, 7.18, 9.51], [9.92, 7.92, 5.21], [1.32, 8.0, 3.12], [3.68, 1.56, 6.97], [1.84, 5.93, 7.08], [7.82, 6.99, 2.31], [4.88, 9.34, 1.53], [6.45, 10.55, 5.41]], "Hf": [[0.77, 10.85, 6.84], [1.51, 6.1, 0.22], [2.1, 11.62, 3.69], [5.02, 11.07, 9.67], [7.95, 1.76, 6.75], [0.13, 2.51, 6.73], [7.75, 6.02, 10.66], [5.66, 1.73, 3.42], [10.59, 5.17, 1.5], [7.63, 3.06, 0.97], [0.39, 0.33, 9.72], [3.33, 9.48, 7.04], [9.5, 2.96, 3.66], [8.39, 0.41, 10.46], [6.45, 4.36, 5.63], [8.06, 11.42, 2.25], [4.4, 6.92, 4.79], [1.8, 3.93, 9.93], [10.45, 11.38, 4.52], [7.36, 9.15, 10.84], [9.28, 10.67, 7.72]], "La": [[10.22, 3.41, 10.0], [9.54, 4.86, 6.84], [11.29, 1.46, 1.05], [5.69, 3.32, 9.6]], "O": [[8.27, 7.74, 9.73], [3.42, 3.82, 8.88], [1.46, 8.98, 6.37], [2.88, 10.17, 2.74], [4.86, 10.77, 7.62], [7.91, 0.46, 8.36], [6.27, 5.55, 9.34], [8.91, 10.25, 9.84], [6.56, 3.25, 7.35], [1.09, 2.08, 10.64], [0.85, 5.61, 2.02], [3.75, 1.21, 3.64], [11.11, 3.44, 2.52], [3.83, 10.71, 11.19], [6.61, 7.43, 11.75], [10.33, 1.04, 10.07], [2.8, 4.34, 11.7], [7.82, 9.66, 1.1], [7.75, 1.85, 2.69], [6.17, 11.46, 2.86], [1.81, 3.23, 6.1], [2.17, 10.61, 8.45], [9.13, 0.22, 0.62], [9.61, 3.15, 0.48], [5.72, 9.07, 9.74], [1.39, 1.23, 2.35], [8.91, 0.17, 5.97], [10.0, 1.02, 3.16], [5.37, 7.06, 3.13], [0.31, 7.74, 0.07], [8.62, 4.4, 2.5], [5.01, 5.66, 6.18], [2.62, 6.3, 4.45], [10.87, 3.5, 5.18], [9.28, 6.11, 0.22], [9.71, 2.55, 7.53], [0.98, 1.06, 7.88], [0.52, 11.12, 11.45], [1.69, 6.04, 9.85], [2.53, 11.27, 5.7], [3.54, 7.87, 8.1], [6.29, 1.32, 5.4], [11.22, 10.65, 8.53], [4.63, 1.25, 9.59], [10.35, 6.87, 2.73], [6.65, 11.22, 10.9], [9.04, 5.18, 9.2], [3.1, 7.26, 0.71], [5.51, 3.75, 3.99], [8.93, 10.24, 3.6], [0.29, 3.86, 8.4], [0.18, 10.5, 3.49], [4.57, 8.73, 5.55], [0.1, 0.73, 5.5], [11.0, 6.53, 6.98], [5.56, 2.46, 1.44], [6.73, 4.66, 0.18], [7.59, 2.27, 10.78], [10.7, 10.12, 6.15], [8.26, 9.24, 6.96], [11.69, 4.76, 11.41], [7.72, 5.92, 5.68], [8.23, 3.24, 5.27]]}}, "density": {"method": "The volume that VASP's r²SCAN+rVV10 gave after the learned potential's quench.", "known_error": "It was 4% from the measured density (root mean square) in 45 oxide glasses and dense films.", "g_per_cm3": 7.52}, "thermal_conductivity": {"method": "Calculated by the harmonic theory of Allen and Feldman, in r²SCAN+rVV10 without spin, by our plane-wave PAW DFT code. That relaxed the cell's atoms again at its volume, to 0.003 eV/Å, and found its force constants by perturbation theory, at 500 eV and Γ. They were interpolated to 4×4×4 wavevectors, with the long-ranged forces of the Born charges. A mode's diffusivity sums its couplings to the others by the heat flux, and we gave that sum's delta function a Gaussian's standard deviation of 0.83 meV, which is four spacings of the lower half of the modes. The modes have Bose–Einstein statistics, and the structure is frozen at every temperature. Anharmonicity, the long free paths of sound waves, any electrons' heat and a film's interfaces are left out.", "known_error": "It usually reads low, and it failed its check on films. For about 55 bulk oxide glasses at room temperature, it gave a median 0.8 of the measured value, and 0.65 to 1.1 for eight in ten. About a quarter of those were measured as diffusivities, which we multiplied by our own heat capacities. For 19 oxide and nitride films the median was 0.8 too, but that range was 0.5 to 1.6, and it predicted the changes between one laboratory's films no better than assuming none. In–Zn and In–Ga–Zn oxides read 0.45 to 0.75, and no oxide of Hf or Zr could be checked. Other temperatures are nearly unchecked, and the cold values can be much lower still, as Si₃N₄'s was at 100 K.", "at_300_k_w_per_m_k": 0.629, "along_x_y_and_z_at_300_k_w_per_m_k": [0.627, 0.609, 0.649], "by_temperature_w_per_m_k": {"100 K": 0.36, "150 K": 0.465, "200 K": 0.54, "250 K": 0.593, "300 K": 0.629, "400 K": 0.672, "500 K": 0.695, "600 K": 0.709}}, "dielectric_response": {"method": "Perturbation theory in r²SCAN+rVV10 by our DFT code, on a shifted 2×2×2 mesh, with the ions' part from the harmonic modes at Γ. One soft mode can dominate that part in a cell.", "known_error": "These weren't themselves checked against measurements. In 356 oxide cells both constants were a median 2% above those of a method in VASP, whose static constant erred by about 25% against measured oxides. That one was 1.6 to 1.8 times too high for five of nine films with much La or Zr, and only 0.4 to 0.6 of the four highest measured constants, those of Nb₂O₅, SrTa₂O₆, LaLuO₃ and a bismuth borate.", "electronic_dielectric_constant": 3.94, "static_dielectric_constant": 20.1, "mean_born_charges_e": {"Ba": 2.78, "Hf": 4.62, "La": 4.12, "O": -2.46}}, "run_times": ["r²SCAN+rVV10 relaxation, perturbation theory with a field and Allen–Feldman sums in our DFT code (103 atoms): 1,164 s on 16 vCPUs (AMD EPYC)."]}